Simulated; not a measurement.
{"formula": "La4SnBiN", "space_group": "Cmcm", "property": "plasma frequency and Fermi velocity", "method": {"name": "r²SCAN+rVV10", "program": "The DFT code and BoltzTraP2 26.3.1", "known_error": "In our tests on 28 metals, its plasma frequencies missed the measured ones by 13% in the median and were mostly too high, most of all in the magnets Fe and FeSn, at 1.7 and 2.6 times the measured."}, "notes": ["BoltzTraP2 interpolated the bands from 234 irreducible k-points. The sums over the Fermi surface are at 300 K, without spin–orbit coupling. The plasma frequency is Drude's, unscreened. All electrons are taken to have one mean free path λ, which isn't calculated. Correlations that make electrons heavier are left out.", "These are the figures of the magnetic order that is given, and can change much with that order.", "The remaining notes are on the crystal's structure and ground state.", "r²SCAN+rVV10 can give a metal moments that are too large, or that the real one lacks, and can choose the wrong order."], "values": {"plasma_frequency_eV": 2.11, "rms_fermi_velocity_1e5_m_per_s": 3.32, "resistivity_times_mean_free_path_1e-16_ohm_m2": 38.4, "lowest_plasma_frequency_eV": 1.47, "highest_plasma_frequency_eV": 2.39, "resistivity_times_mean_free_path_along_best_axis_1e-16_ohm_m2": 30.4, "resistivity_times_mean_free_path_along_worst_axis_1e-16_ohm_m2": 72.1, "spin_polarisation_of_current_percent": 10}, "structure": {"cell": {"a": 6.897, "b": 17.839, "c": 6.869}, "sites": [["La", "4c", 0, 0.0709, 0.25], ["La", "4c", 0, 0.4145, 0.25], ["La", "8d", 0.25, 0.25, 0], ["Sn", "4c", 0, 0.8884, 0.25], ["Bi", "4c", 0, 0.6087, 0.25], ["N", "4c", 0, 0.2798, 0.25]], "relaxed_in": "r²SCAN+rVV10", "starting_structure": "a calculated one from the Alexandria database"}, "ground_state": {"method": "r²SCAN+rVV10", "program": "dft", "energy_above_hull_meV_per_atom": 63, "magnetic_order": "ferromagnetic"}, "notes_on_the_results": {"notes": ["The plasma frequency is 2.39 eV along c, 2.35 along a and 1.47 along b, with a root mean square of 2.11.", "The resistivity times λ is 30.4 × 10⁻¹⁶ Ω m² along a, 31.9 along c and 72.1 along b, with a harmonic mean of 38.4.", "The mean plasma frequency is 1.57 eV for the majority spin and 1.42 eV for the minority spin, which add in squares. In these sums the two spins have 0.30 and 0.17 states per eV and atom, with root-mean-square velocities of 3.06 and 3.75 × 10⁵ m/s. With one relaxation time, the current's spin polarisation is 10%, in favour of the majority spin."]}, "run_times": {"this_property": ["r²SCAN+rVV10 single point with band energies, 5 runs (14 atoms, 200 k-points, spin-polarised): from 30 s (bands at 42 k-points) to 2.1 min (bands at 320 k-points) on 16 vCPUs, summing to 7.0 min.", "BoltzTraP2, band interpolation and Boltzmann transport, 3 runs (14 atoms, 17 bands): from 4 s (98 irreducible k-points) to 5 s (234 irreducible k-points) on 4 vCPUs (AMD EPYC), summing to 14 s.", "Together these used 1.9 vCPU-hours."]}}